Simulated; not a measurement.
{"formula": "Ce3Cu4As4O2", "space_group": "I4/mmm", "property": "magnetic moments under pressure", "method": {"name": "r²SCAN, from cells of slightly less and more volume with the shape and atoms relaxed, at 0 K", "program": "dft", "known_error": "In our tests of r²SCAN on three strongly magnetic metals, the net moment's fall with pressure was within 12% of the measured one in two of them, but three times too small in YFe₂, and in 29 crystals whose d ln m/d ln V was 1 or more, another meta-GGA found no magnetic order in half, and typically differed by a factor of two in the rest."}, "notes": ["The remaining notes are on the crystal's structure and ground state.", "r²SCAN leaves the 4f electron of trivalent Ce at the Fermi level, which can make an insulator a metal. A partly filled 4f shell has several states in r²SCAN, and a calculation can end in one that is up to 0.1 eV per atom above the lowest. r²SCAN binds monovalent Cu in oxides too weakly against divalent Cu and the metal, by about 0.1 eV for each Cu atom in our test against measurement. So it makes Cu₂O unstable against CuO and Cu, though the real one is stable.", "r²SCAN can give a metal moments that are too large, or that the real one lacks, and can choose the wrong order."], "caution": "Some of these results are doubtful; see the notes after them.", "values": {"log_moment_slope_with_log_volume": null, "hydrostatic_bulk_modulus_GPa": null}, "structure": {"cell": {"a": 4.016, "c": 27.707}, "sites": [["Ce", "2a", 0, 0, 0], ["Ce", "4e", 0, 0, 0.294], ["Cu", "8g", 0, 0.5, 0.0995], ["As", "4e", 0, 0, 0.1481], ["As", "4e", 0, 0, 0.4527], ["O", "4d", 0, 0.5, 0.25]], "relaxed_in": "r²SCAN", "starting_structure": "a calculated one, made by putting other elements into a structure from the Materials Project or the Crystallography Open Database and relaxing it with the learned potential PET-OMat"}, "ground_state": {"method": "r²SCAN", "program": "dft", "energy_above_hull_meV_per_atom": 13, "magnetic_order": "antiferromagnetic"}, "notes_on_the_results": {"notes": ["Under pressure the cell's shape doesn't follow smoothly, so the numbers that follow may be far off, and don't count as results. With 2% less and more volume (steps of 0.02 in ln V), and the shape and atoms relaxed, in the same magnetic order, the pressure changes by +1.83 and −1.50 GPa, which is a bulk modulus of 83.2 GPa. Each 1% of volume changes a by 0.37% and c by 0.27%. The integral of the spin density's size, which is 0.20 μB per atom, changes by −3.77% when squeezed and by +2.64% when stretched, so d ln m/d ln V is 1.60.", "Its elastic constants didn't settle whether the structure is mechanically stable, and these results are for it with its symmetry kept.", "The remaining notes are on the crystal's structure and ground state.", "In its magnetic order, a distortion shifts atoms by up to 0.03 Å, which is averaged out in the structure that is given."]}, "run_times": {"this_property": ["r²SCAN relaxation in a fixed cell, with its SCF unconverged, 4 runs (26 atoms, 225 k-points, spin-polarised): 15 to 23 min each on 16 vCPUs (Intel Xeon), summing to 78 min.", "r²SCAN relaxation in a fixed cell, 5 runs (26 atoms, 225 k-points, spin-polarised): from 1.8 h (11 steps) to 3.4 h (12 steps) on 32 vCPUs (Intel Xeon), summing to 15 h.", "r²SCAN relaxation in a fixed cell, 4 runs (26 atoms, 225 k-points, spin-polarised): from 45 min (9 steps) to 98 min (15 steps) on 16 vCPUs, summing to 5.0 h.", "r²SCAN relaxation in a fixed cell, stopped by an error (26 atoms, 225 k-points, spin-polarised): 18 min on 16 vCPUs (Intel Xeon).", "Together these used 575 vCPU-hours."]}}